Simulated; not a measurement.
{"formula": "Ba4SbS2", "space_group": "Cmcm", "property": "relaxed structure and formation energy", "method": {"name": "r²SCAN+rVV10", "program": "dft"}, "notes": ["A learned potential took the relaxation's first steps, and DFT finished it. No distortion of lower symmetry was looked for, except any that an order of spins or orbitals brings, so the crystal may be unstable against one.", "The values with spin–orbit coupling rest on a further run, with no atom moved and the spins started along c. All the others leave it out.", "The hull is built from a list of measured and predicted phases of these elements, in the same method. Most of those were relaxed by a learned potential and then loosely by DFT, which in a few left the potential's cell as it was.", "A label such as Ba1 counts that element's sites, in the structure's order.", "The formation energy is relative to bcc Ba, rhombohedral Sb and orthorhombic S₈.", "Our list of phases has no other structure of this formula, so none was compared.", "r²SCAN+rVV10 can give a metal moments that are too large, or that the real one lacks, and can choose the wrong order."], "caution": "Some of these results are doubtful; see the notes after them.", "structure": {"cell": {"a": 4.71, "b": 14.916, "c": 15.276}, "sites": [["Ba", "4a", 0, 0, 0], ["Ba", "4c", 0, 0.4435, 0.25], ["Ba", "8f", 0, 0.2686, 0.6209], ["Sb", "4c", 0, 0.1143, 0.25], ["S", "8f", 0, 0.3671, 0.0563]], "relaxed_in": "r²SCAN+rVV10", "before_relaxation": {"source": "a calculated one from the Alexandria database", "space_group": "Cmcm", "cell": {"a": 4.742, "b": 15.076, "c": 15.449}, "sites": [["Ba", "4a", 0, 0, 0], ["Ba", "4c", 0, 0.4451, 0.25], ["Ba", "8f", 0, 0.2692, 0.6193], ["Sb", "4c", 0, 0.1143, 0.25], ["S", "8f", 0, 0.367, 0.0574]]}}, "values": {"formation_energy_eV_per_atom": -1.827, "energy_above_hull_meV_per_atom": 53, "cohesive_energy_eV_per_atom": 4.38, "band_gap_eV": 0.0, "states_at_fermi_level_per_eV_per_atom": 0.09, "unenhanced_sommerfeld_coefficient_mJ_per_K2_per_mol_of_atoms": 0.22, "density_g_per_cm3": 4.55, "volume_Å3_per_atom": 38.33, "magnetic_order": "ferromagnetic", "kind_of_order_is_decided_in_this_method": false, "net_moment_μB_per_formula_unit": 0.99, "formation_energy_with_spin_orbit_eV_per_atom": -1.828, "band_gap_with_spin_orbit_eV": 0.0, "states_at_fermi_level_with_spin_orbit_per_eV_per_atom": 0.1, "dimensions_of_bonding": 3, "is_polar": false, "nearest_neighbours_Å": {"Ba–S": 3.08, "Ba–Sb": 3.47}, "neighbours": {"Ba1": "4 S at 3.20 Å and 2 Sb at 4.18 Å [BaS₄ square, angles 85 to 95°]", "Ba2": "2 S at 3.17 Å and 2 Sb at 3.47 Å [BaS₂Sb₂, with angles of 85, 105 and 138°]", "Ba3": "3 S (1 at 3.08 and 2 at 3.26 Å) and 2 Sb at 3.53 Å [BaS₃, with angles of 92 and 93°]", "Sb": "8 Ba (2 at 3.47, 4 at 3.53 and 2 at 4.18 Å) [1 more Ba at 4.91 Å]", "S": "6 Ba at 3.08 to 3.26 Å [SBa₆ octahedron, angles 86 to 95°]"}, "shortest_distances_of_other_pairs_Å": {"Ba–Ba": 3.94}, "lowest_mixture_of_other_formulas": [{"formula": "BaS", "space_group": "Fm-3m", "share_of_atoms": 0.571, "formation_energy_eV_per_atom": -2.448, "structure_is_from": "the Materials Project"}, {"formula": "Ba5Sb3", "space_group": "P6_3/mcm", "share_of_atoms": 0.381, "formation_energy_eV_per_atom": -1.262, "structure_is_from": "the Materials Project"}, {"formula": "Ba", "share_of_atoms": 0.048}], "energy_above_that_mixture_meV_per_atom": 53}, "notes_on_the_results": {"notes": ["The states at the Fermi level are averaged over about 0.1 eV. Its bands overlap so little that this average may be what gives it most of them, so they and the Sommerfeld coefficient are only rough.", "Through its 4 S, Ba1 shares edges with 4 Ba, and corners with 12 Ba (Ba–S–Ba 92 to 178°). Through its 2 S, Ba2 shares corners with 10 Ba (Ba–S–Ba 87 to 173°). Through its 3 S, Ba3 shares edges with 3 Ba, and corners with 9 Ba (Ba–S–Ba 87 to 178°). That count leaves out Sb.", "The relaxed crystal is itself among the listed phases, one from Alexandria.", "The magnetic order is undecided, since a rougher run with opposed spins, which are slight within the atomic spheres, ended near or below parallel spins and wasn't followed up.", "It has no gap, as the valence and conduction bands overlap, by at least 0.09 eV.", "With spin–orbit coupling any gap is at most 0.05 eV.", "Its bands, in r²SCAN+rVV10, touch or overlap only slightly, and that functional can close a real gap."], "on_the_method": {"known_error": "On compounds with a large volume per atom in our tests, it missed measured formation enthalpies by 0.06 eV per atom and volumes by 1.7% on average. Its competing phases and elements may have used any of our builds. Put on one zero, their energies agreed within 0.13 meV per atom in nine of ten, but about one magnetic run in fifty ended in another state."}}, "run_times": {"relaxation_and_ground_state": ["The learned potential PET-MAD, first guess at the structure, which DFT may not use (14 atoms): 14 s on 4 vCPUs (Intel Xeon).", "r²SCAN+rVV10 single point, 2 runs (14 atoms): 18 s (80 k-points, light settings) and 26 s (24 k-points, spin-polarised) on 4 vCPUs (AMD EPYC).", "r²SCAN+rVV10 single point, 8 runs (spin-polarised, light settings): from 11 s (14 atoms, 96 k-points) to 28 s (28 atoms, 48 k-points) on 16 vCPUs (AMD EPYC), summing to 2.4 min.", "r²SCAN+rVV10 relaxation, 4 runs (14 atoms): from 19 s (80 k-points, 5 steps) to 36 s (80 k-points, spin-polarised, 6 steps) on 16 vCPUs (AMD EPYC), summing to 1.7 min.", "r²SCAN+rVV10 single point with band energies, 5 runs (14 atoms, 192 k-points, spin-polarised): from 27 s (bands at 19 k-points) to 69 s (bands at 118 k-points) on 16 vCPUs (AMD EPYC), summing to 3.0 min.", "r²SCAN+rVV10 single point with density of states (14 atoms, 48 k-points, 384-point k-mesh for the density of states, spin-polarised): 31 s on 16 vCPUs (AMD EPYC).", "r²SCAN+rVV10+SOC single point with density of states (14 atoms, 48 k-points, 384-point k-mesh for the density of states): 5.6 min on 16 vCPUs (AMD EPYC).", "r²SCAN+rVV10+SOC single point with band energies (14 atoms, 48 k-points, bands at 14 k-points): 46 s on 16 vCPUs (AMD EPYC).", "Together these used 3.8 vCPU-hours."]}}